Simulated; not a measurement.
{"title": "Selective deposition: binding and first reactions of PCl₃ [phosphorus trichloride] on Si(100)-(2×1), with one Cl on each dimer atom", "notation": "A star marks what is bound to the surface.", "series": [{"series": "Selective deposition: PCl₃ [phosphorus trichloride] on each surface", "what_changes": "the surface"}, {"series": "Selective deposition: each precursor on Si(100)-(2×1), with one Cl on each dimer atom", "what_changes": "the precursor"}], "method": {"slab": "The slab was cut from the bulk crystal, with 7 atomic layers and an H-capped back. The lowest 2 layers and their H are held. For this record DFT relaxed all but the 32 held atoms of the slab's 80 (Si₅₆H₁₆Cl₈), in a periodic cell of 10.87 by 10.87 Å at 90° (1.18 nm²) that is 27.5 Å high.", "dft": "Plane-wave PAW DFT, with a cutoff of 510 eV (around which the plane waves fade out), a 2×2 mesh of k-points shifted from Γ by 0.5 and 0.5 of a step, Gaussian smearing of 0.01 eV and a dipole correction. Each gas is one molecule in a box, at the same cutoff. Structures were converged on r²SCAN+rVV10's own forces, to 0.03 eV/Å unless a doubt says otherwise, by our optimiser, in which a learned potential only chooses the next point. Each energy is then a single point with a search for lower electronic states, magnetic ones included. The values in HSE06-D3(BJ), optB88-vdW, rev-vdW-DF2 and ωB97M-V are such single points on r²SCAN+rVV10's structures, and not those methods' own minima or saddles. ωB97M-V was run only where r²SCAN+rVV10 gives the slab a gap of over 1.2 eV in all the states concerned.", "search_for_poses": "Poses of the whole molecule were proposed by the learned potential PET-MAD-S 1.6.0 and another learned potential, from 208 starts and by brief heating. DFT relaxed 7 of the lowest. The bound state is the lowest that stayed whole, of those and of the reactions' own starts, and a lower one may exist.", "search_for_reactions": "The sorts of reaction were chosen by rule, from the molecule's groups and the face's sites. Each was searched with the potential PET-MAD (PET-MAD-S 1.6, learned from r²SCAN without spin), with D3(BJ) added, from many docked starts at a few sites of each kind and from the lowest poses, by climbing from half-made bonds and by driving them. A second search with a learned potential proposed further paths. DFT followed the likeliest paths of the likeliest sorts, going by their tops and by how firmly their products are held. A product is its own path's, and a lower one may lie at another site. A saddle has a negative curvature in DFT, and was followed down on both sides. No barrier was searched for between the gas, the bound state and a path's own start. A lower path, or another reaction altogether, may exist.", "warnings": "The optimiser's points go through the program's interface for dynamics, which can warn of a trajectory's energy whenever the search jumps to an unrelated structure. A real change of electronic state at a given structure shows against its single point, and is then listed as a doubt.", "states": "All of these are r²SCAN+rVV10's, unless a key names another method. An atom's number is its place in the cell, and a bonded neighbour is any atom within about 1.3 times the sum of the covalent radii, which at a saddle can be a mere contact. Energies count from the surface before the step, with any arriving gas far away. An imaginary wavenumber is from DFT's curvature along a direction that the optimiser's model gave, so its size is a lower limit. Bader's charges are left out where their basins were doubtful, and on a slab with covalent bonds between like atoms, where their signs can mislead. Löwdin's are on another scale, and are too positive by the electrons that their orbitals miss, as their mean shows. Atoms' moments are Hirshfeld's. A slab's gap and edges are those of the whole thin slab at its k-points, surface states and underside included, so they aren't the material's own. Those points omit Γ, so they can overstate even the slab's gap, and serve only to compare states. Where a molecule has no bound empty level, its LUMO is a state of its box. The dipole is the whole cell's, and is positive where its positive end is on top. Lists of vibrations hold the other atoms still, and so can give a smaller imaginary one. Positions are those of the molecule and the atoms that hold it, with the vacuum along +z."}, "known_errors": ["This method's transition states missed our check against measurements: r²SCAN+rVV10 put 18 of 19, mostly of small molecules on silicon and metals, lower against the gas than experiments do, and was off by 0.38 eV on average (76% of their mean size, or 3.7 decades in a rate at 250 °C), and rev-vdW-DF2 by 0.30 eV (59%). A second check judged r²SCAN+rVV10's mean errors by pass marks that we fixed beforehand. Its measurements are mostly of small molecules, and its desorptions mostly of weakly bound ones, near 200 K. The 55 free-energy barriers to desorption from metals were 22% off, mostly too high, which passes, but is no better than guessing one value for all (rev-vdW-DF2 was 30% off, mostly too low, and misses). Without Au and Ag r²SCAN+rVV10's error is 32%, which would miss. The 31 on bare oxides and graphite were 18% off, which passes (rev-vdW-DF2 was 29% off, and misses). The 20 prefactors of desorption were 1.5 decades off, mostly too high, which only just passes, but is no better than guessing one value for all. The 16 free-energy barriers to a first reaction on metals were 26% off, mostly too low, which misses (rev-vdW-DF2 was 26% off, mostly too low, and misses). The 14 free-energy barriers to a layer's decomposition on metals were 51% off, mostly too high, which misses, and is no better than guessing one value for all (rev-vdW-DF2 was 50% off, and misses). The worst was four times too high, in a perfect layer that left its fragments no free site, and 3 more layers gave no value. The 10 chances that a precursor reacts at a collision were 4.2 decades off, too high in 8, which misses, and is no better than guessing one value for all (rev-vdW-DF2 was 4.0 decades off, too high in 8, and misses). About half of those references are our estimates from the dose that saturates a face, whereas the calculation is for its best site. The 12 chances that H₂ or CH₄ reacts at a collision with a metal were 1.6 decades off, too high in 12, which passes (rev-vdW-DF2 was 1.0 decades off, too high in 10, and passes). The 43 full layers' densities were 27% off, which misses. On metals the outcome was right for 42 of 43 molecules that react on heating, and 18 of 27 that leave whole, which misses. Another 5 of its slowest cases hadn't ended. No rate was checked for a precursor of Mo, Ru or Hf, on a native oxide, or for any precursor on a layer.", "In r²SCAN+rVV10, 39 bound states moved by 0.02 eV on average (1% of the binding), and by 0.2 eV at most. The tops of 34 fastest reactions moved by 0.11 eV (11% of the barrier): four were lower by 0.1 to 0.5 eV, and three were higher, the worst by 0.8 and 1.2 eV. Once a slower reaction's top fell by 0.5 eV, which made it the fastest. Both searches share their potentials and their rules for sites, so they can miss the same path.", "Outside the rates, energies are electronic ones, extrapolated to no smearing, with no zero-point, thermal or entropy terms and no spin–orbit coupling. They hold for this slab and coverage, and the slab's size wasn't varied for this case.", "The face is one ideal slab, without steps, defects or impurities other than any that its description names, and it carries one such molecule in each cell.", "These are calculated steps on ideal slabs, and no forecast of whether or where a film grows, even where the methods agree. A rule that we built on such steps called 22 of 50 published cases of selective deposition rightly (44%), where always saying “no selectivity” gets 25."], "binding": {"value": {"quantity": "adsorption energy, which is negative where it binds. With its sign turned it's the barrier to desorption, if none lies in the way of adsorption", "eV": {"r²SCAN+rVV10": -0.29, "HSE06-D3(BJ)": -0.36, "optB88-vdW": -0.39, "rev-vdW-DF2": -0.27, "ωB97M-V": -0.34}, "agreement": "The slab's 5 methods with dispersion agree on the sign, and span 0.12 eV, or 41% of r²SCAN+rVV10's value."}, "relaxed_poses_above_the_lowest_in_r²SCAN+rVV10_eV": "0.00, 0.00, 0.00, 0.01, 0.02, 0.02, 0.03. These are the relaxations' own energies, before any search for a lower magnetic state.", "held_by": "no bond or hydrogen bond, going by distances", "shortest_distances_Å": {"its P to the face's Cl": 3.54}, "states": {"the surface alone": {"bonded_neighbours_Å": {"Cl73": "Si49 2.06", "Cl74": "Si50 2.06"}, "loewdin_charges_e": {"Cl73": -0.2, "Cl74": -0.2, "mean of all atoms": 0.04}, "gap_eV": {"r²SCAN+rVV10": 1.5, "HSE06-D3(BJ)": 1.95}, "band_edges_from_the_vacuum_eV": {"r²SCAN+rVV10": {"highest_filled": -6.22, "lowest_empty": -4.71}, "HSE06-D3(BJ)": {"highest_filled": -6.55, "lowest_empty": -4.6}}, "dipole_e_Å": -0.66}, "the free molecule": {"bonded_neighbours_Å": {"P81": "Cl83 2.06, Cl84 2.06, Cl82 2.06", "Cl82": "P81 2.06"}, "loewdin_charges_e": {"P81": 0.76, "Cl82": -0.16, "mean of all atoms": 0.07}, "homo_lumo_gap_eV": {"r²SCAN+rVV10": 5.21, "HSE06-D3(BJ)": 6.04}}, "the bound molecule": {"bonded_neighbours_Å": {"Cl73": "Si49 2.06", "Cl74": "Si50 2.06", "P81": "Cl82 2.06, Cl84 2.06, Cl83 2.06", "Cl82": "P81 2.06"}, "loewdin_charges_e": {"Cl73": -0.19, "Cl74": -0.19, "P81": 0.74, "Cl82": -0.16, "mean of all atoms": 0.04}, "gap_eV": {"r²SCAN+rVV10": 1.5, "HSE06-D3(BJ)": 1.95}, "dipole_e_Å": -0.81}}, "vibrations": {"method": "r²SCAN+rVV10, harmonic, with imaginary wavenumbers written as negative", "moving_atoms": "Cl3P", "zero_point_energy_less_the_reactants_eV": 0.01, "wavenumbers_per_cm": [497, 480, 477, 254, 185, 182, 54, 47, 35, 24, 19, 5]}, "positions_Å": "Si49 3.22 4.93 14.93; Si50 5.94 7.65 14.93; Cl73 2.68 5.43 16.86; Cl74 5.44 8.19 16.86; P81 5.27 5.62 19.29; Cl82 4.73 3.95 20.37; Cl83 3.88 6.97 19.99; Cl84 6.93 6.24 20.34"}, "reactions": [{"sort": "scission of its P–Cl bond", "equation": "PCl₃ → PCl₂* + Cl*, opening one of the face's Si–Si bonds", "reacting_bonds": {"where_the_path's_search_began": "with the molecule's P brought to a Si atom bonded to one Cl and three Si, and its Cl to a Si atom bonded to one Cl and three Si, across the bond between those", "bonds_to_form": ["P81–Si49", "Cl83–Si52"], "bonds_to_break": ["P81–Cl83", "Si49–Si52"]}, "outcome": "Three saddles were found on the path.", "doubts": ["Some of these results are doubtful; see the notes after them."], "clusters": "A value “on a cluster” is the slab's in HSE06-D3(BJ), plus the named method's less HSE06-D3(BJ)'s on H12Cl5PSi9, which is cut from each structure around the reacting atoms, with H on its 12 cut bonds. A gas is its own cluster. Those runs are the DFT code's, all-electron and scalar-relativistic, with the functionals in x2c-TZVPPall with added diffuse functions, and with no counterpoise correction. Whatever the cluster leaves out, such as most of a molecule's binding by dispersion, stays the hybrid's. As a test of the cut, the change from r²SCAN+rVV10 to HSE06-D3(BJ) in the reaction energy differs by 0.09 eV between cluster and slab, or 8% of that value.", "values": [{"quantity": "barrier, from the bound molecule to the highest saddle", "eV": {"r²SCAN+rVV10": 2.25, "HSE06-D3(BJ)": 2.27, "optB88-vdW": 2.19, "rev-vdW-DF2": 2.24}, "agreement": "The slab's 4 methods with dispersion span 0.08 eV, or 4% of r²SCAN+rVV10's value."}, {"quantity": "energy of the highest saddle, from the reactants apart", "eV": {"r²SCAN+rVV10": 1.96, "HSE06-D3(BJ)": 1.91, "optB88-vdW": 1.79, "rev-vdW-DF2": 1.97}, "agreement": "The slab's 4 methods with dispersion agree on the sign, and span 0.18 eV, or 9% of r²SCAN+rVV10's value."}, {"quantity": "reaction energy with all the products on the surface, from the reactants apart", "eV": {"r²SCAN+rVV10": 1.09, "HSE06-D3(BJ)": 0.96, "optB88-vdW": 0.96, "rev-vdW-DF2": 1.07, "ωB97M-V on a cluster": 0.97}, "agreement": "The slab's 4 methods with dispersion agree on the sign, and span 0.13 eV, or 12% of r²SCAN+rVV10's value."}], "notes": ["Where two minima follow each other on the path, the saddle between them wasn't located. They can differ in conformation or in bonding.", "ωB97M-V on a cluster gave no energy for saddle 1, saddle 2 and saddle 3. A closed shell or a doublet on the cluster can't stand for the slab's spin."], "states": [{"state": "the path's start", "is": "a minimum", "energy_eV": -0.23, "lengths_Å": {"P81–Si49": 4.91, "Cl83–Si52": 4.99, "P81–Cl83": 2.06, "Si49–Si52": 2.43}, "bonded_neighbours_Å": {"Si49": "Cl73 2.06, Si48 2.35, Si41 2.35, Si52 2.43", "Si52": "Cl76 2.06, Si43 2.35, Si44 2.35, Si49 2.43", "P81": "Cl82 2.06, Cl84 2.06, Cl83 2.06", "Cl83": "P81 2.06"}, "loewdin_charges_e": {"Si49": 0.37, "Si52": 0.37, "P81": 0.74, "Cl83": -0.16, "mean of all atoms": 0.04}, "gap_eV": {"r²SCAN+rVV10": 1.5, "HSE06-D3(BJ)": 1.95}, "dipole_e_Å": -0.8}, {"state": "saddle 1", "is": "a saddle", "energy_eV": 1.73, "lengths_Å": {"P81–Si49": 4.25, "Cl83–Si52": 2.21, "P81–Cl83": 3.03, "Si49–Si52": 2.5}, "angles_deg": {"Cl83–P81–Si49": 48, "Si52–Si49–P81": 63, "P81–Cl83–Si52": 93, "Si49–Si52–Cl83": 84}, "imaginary_wavenumber_per_cm": 110, "bonded_neighbours_Å": {"Si49": "Cl73 2.07, Si48 2.33, Si41 2.37, Si52 2.50", "Si52": "Cl76 2.15, Cl83 2.21, Si44 2.38, Si49 2.50, Si43 2.54", "P81": "Cl84 2.02, Cl82 2.02", "Cl83": "Si52 2.21"}, "loewdin_charges_e": {"Si49": 0.35, "Si52": 0.47, "P81": 0.6, "Cl83": -0.24, "mean of all atoms": 0.04}, "moments_muB": {"cell": 0.0, "P81": 0.42, "Si43": -0.13}, "gap_eV": {"r²SCAN+rVV10": 0.05, "HSE06-D3(BJ)": 0.17}, "dipole_e_Å": -0.37}, {"state": "intermediate 1", "is": "a minimum", "energy_eV": 1.71, "lengths_Å": {"P81–Si49": 4.38, "Cl83–Si52": 2.16, "P81–Cl83": 3.44, "Si49–Si52": 2.48}}, {"state": "intermediate 2", "is": "a minimum", "energy_eV": 1.72, "lengths_Å": {"P81–Si49": 4.32, "Cl83–Si52": 2.16, "P81–Cl83": 3.51, "Si49–Si52": 2.47}}, {"state": "saddle 2", "is": "a saddle", "energy_eV": 1.74, "lengths_Å": {"P81–Si49": 4.7, "Cl83–Si52": 2.12, "P81–Cl83": 3.73, "Si49–Si52": 2.6}, "angles_deg": {"Cl83–P81–Si49": 42, "Si52–Si49–P81": 78, "P81–Cl83–Si52": 110, "Si49–Si52–Cl83": 83}, "imaginary_wavenumber_per_cm": 26, "bonded_neighbours_Å": {"Si49": "Cl73 2.06, Si48 2.33, Si41 2.37, Si52 2.60", "Si52": "Cl83 2.12, Cl76 2.16, Si44 2.37, Si43 2.54, Si49 2.60", "P81": "Cl84 2.03, Cl82 2.04", "Cl83": "Si52 2.12"}, "loewdin_charges_e": {"Si49": 0.36, "Si52": 0.51, "P81": 0.51, "Cl83": -0.23, "mean of all atoms": 0.04}, "moments_muB": {"cell": 0.0, "P81": -0.63, "Si43": 0.17, "Si49": 0.13, "Cl84": -0.11}, "gap_eV": {"r²SCAN+rVV10": 0.18, "HSE06-D3(BJ)": 0.38}, "dipole_e_Å": -0.58}, {"state": "intermediate 3", "is": "a minimum", "energy_eV": 1.5, "lengths_Å": {"P81–Si49": 5.03, "Cl83–Si52": 2.07, "P81–Cl83": 3.79, "Si49–Si52": 3.39}}, {"state": "saddle 3", "is": "a saddle", "energy_eV": 1.96, "lengths_Å": {"P81–Si49": 3.48, "Cl83–Si52": 2.08, "P81–Cl83": 3.25, "Si49–Si52": 3.7}, "angles_deg": {"Cl83–P81–Si49": 52, "Si52–Si49–P81": 86, "P81–Cl83–Si52": 134, "Si49–Si52–Cl83": 53}, "imaginary_wavenumber_per_cm": 105, "bonded_neighbours_Å": {"Si49": "Cl73 2.07, Si41 2.33, Si48 2.36", "Si52": "Cl76 2.04, Cl83 2.08, Si44 2.34, Si43 2.35", "P81": "Cl82 2.04, Cl84 2.05", "Cl83": "Si52 2.08"}, "loewdin_charges_e": {"Si49": 0.32, "Si52": 0.64, "P81": 0.45, "Cl83": -0.15, "mean of all atoms": 0.04}, "moments_muB": {"cell": 0.0, "P81": -0.6, "Si49": 0.42, "Cl84": -0.11, "Cl82": -0.11}, "gap_eV": {"r²SCAN+rVV10": 0.93, "HSE06-D3(BJ)": 1.31}, "dipole_e_Å": -0.64}, {"state": "the path's end", "is": "a minimum", "energy_eV": 1.09, "lengths_Å": {"P81–Si49": 2.4, "Cl83–Si52": 2.08, "P81–Cl83": 2.84, "Si49–Si52": 4.04}, "bonded_neighbours_Å": {"Si49": "Cl73 2.10, Si41 2.39, Si48 2.46, P81 2.40", "Si52": "Cl76 2.04, Cl83 2.08, Si44 2.33, Si43 2.33", "P81": "Cl82 2.05, Cl84 2.07, Si49 2.40", "Cl83": "Si52 2.08"}, "loewdin_charges_e": {"Si49": 0.41, "Si52": 0.63, "P81": 0.47, "Cl83": -0.14, "mean of all atoms": 0.04}, "gap_eV": {"r²SCAN+rVV10": 1.53, "HSE06-D3(BJ)": 1.98}, "dipole_e_Å": -0.65}], "vibrations_at_its_top": {"method": "r²SCAN+rVV10, harmonic, with imaginary wavenumbers written as negative", "moving_atoms": "Cl4PSi3", "zero_point_energy_less_the_reactants_eV": -0.0, "wavenumbers_per_cm": [528, 515, 504, 491, 456, 446, 380, 375, 358, 273, 215, 208, 172, 140, 130, 118, 108, 106, 85, 70, 56, 50, 39, -100]}, "positions_Å": {"saddle 3": "Si41 4.19 6.69 13.68; Si43 3.96 1.46 13.73; Si44 6.82 4.12 13.65; Si48 1.33 4.09 13.77; Si49 2.80 5.41 15.05; Si52 5.43 2.80 14.99; Cl73 2.23 7.05 16.17; Cl76 6.43 1.34 16.01; P81 2.17 4.38 18.31; Cl82 0.46 5.30 18.93; Cl83 4.91 3.99 16.60; Cl84 3.58 5.61 19.16", "the path's end": "Si41 4.18 6.66 13.81; Si43 3.94 1.45 13.67; Si44 6.87 4.09 13.60; Si48 1.35 4.15 13.88; Si49 2.68 5.62 15.35; Si52 5.47 2.73 14.88; Cl73 2.27 7.57 16.02; Cl76 6.26 1.28 16.07; P81 2.45 4.55 17.48; Cl82 0.66 5.38 18.05; Cl83 5.02 4.13 16.35; Cl84 3.68 5.73 18.66"}, "notes_on_the_results": {"doubts": ["The single point of intermediate 1 has a force of 0.23 eV/Å, where the run that made its structure had 0.01.", "The program warned of the electronic state or energy of intermediate 1 (unconfirmed state).", "The single point of intermediate 2 has a force of 0.19 eV/Å, where the run that made its structure had 0.03.", "The program warned of the electronic state or energy of intermediate 2 (unconfirmed state)."]}}], "rates": {"about": "Rates are by transition-state theory, from each named method's energies on r²SCAN+rVV10's structures, with a value for each temperature. The spread is the range of the methods' logarithms. rev-vdW-DF2 and optB88-vdW are close kin, so their agreement shows little. Gases are ideal, with their translation, rigid rotation, symmetry number and spin. Calculated vibrations are r²SCAN+rVV10's harmonic ones, of the whole molecule and of the surface's light atoms that it engages. A small imaginary one counts as real, and any under 50 cm⁻¹ is raised to that. Every site is taken to cover 0.2 nm², to match the calculated one, to ignore its neighbours and to trap each molecule that strikes it while it's empty. Desorption follows from that by detailed balance. “At once” marks a constant over kT/h, about 10¹³ s⁻¹, where this theory fails and no spread is given. A reaction's rate is how fast an unreacted site is converted for good, if that were its only reaction. A product can fall back until its by-product leaves, or until a further step uses it up, which is assumed to take a second. Only the time that a site spends unreacted is counted, so a rate can exceed that step's. The rate includes the wait for a molecule, so it can't exceed the collisions, and methods that all reach that limit may still differ on the barrier. Tunnelling, other conformers and a weakly bound molecule's free gliding are left out, so the spread isn't the whole error. These are single steps on an ideal face, and not rates of growth.", "celsius": [150, 250, 350, 450], "gas_pressure_Pa": 10, "log10_collisions_with_a_site_per_second": [4.3, 4.3, 4.3, 4.2], "the_whole_molecule": {"vibrations": "calculated", "entropy_of_adsorption_J_per_mol_K_at_250_C_and_1_bar": -148, "desorption": {"log10_rate_constant_per_second": {"r²SCAN+rVV10": ["at once", "at once", "at once", "at once"], "rev-vdW-DF2": ["at once", "at once", "at once", "at once"], "optB88-vdW": [12.5, "at once", "at once", "at once"], "HSE06-D3(BJ)": [12.8, "at once", "at once", "at once"], "ωB97M-V": ["at once", "at once", "at once", "at once"]}}, "log10_share_of_sites_taken_if_it_did_not_react": {"r²SCAN+rVV10": [-9.3, -9.8, -10.1, -10.3], "rev-vdW-DF2": [-9.5, -10.0, -10.2, -10.4], "optB88-vdW": [-8.1, -8.8, -9.3, -9.6], "HSE06-D3(BJ)": [-8.5, -9.1, -9.5, -9.8], "ωB97M-V": [-8.8, -9.4, -9.7, -10.0], "spread": [1.4, 1.2, 0.9, 0.8]}}, "reactions": [{"equation": "PCl₃ → PCl₂* + Cl*, opening one of the face's Si–Si bonds", "note": "By r²SCAN+rVV10 at 150 °C its product mostly falls back, so its rate rests on the assumed further step, and would be higher if that is quicker.", "vibrations": "calculated", "over_its_transition_state_from_the_bound_molecule": {"log10_prefactor_per_second_at_250_C": 12.3, "arrhenius_activation_energy_eV_at_250_C": {"r²SCAN+rVV10": 2.25, "rev-vdW-DF2": 2.24, "optB88-vdW": 2.18, "HSE06-D3(BJ)": 2.27}, "log10_rate_constant_per_second": {"r²SCAN+rVV10": [-14.4, -9.3, -5.8, -3.3], "rev-vdW-DF2": [-14.3, -9.2, -5.8, -3.3], "optB88-vdW": [-13.6, -8.7, -5.3, -2.9], "HSE06-D3(BJ)": [-14.7, -9.5, -6.0, -3.5], "spread": [1.1, 0.8, 0.7, 0.6]}}, "log10_reverse_rate_constant_per_second": {"r²SCAN+rVV10": [3.5, 5.5, 6.8, 7.8], "rev-vdW-DF2": [3.1, 5.1, 6.5, 7.5], "optB88-vdW": [3.8, 5.7, 7.0, 8.0], "HSE06-D3(BJ)": [2.5, 4.7, 6.1, 7.2], "spread": [1.3, 1.0, 0.9, 0.8]}, "log10_rate_of_first_reaching_its_product_per_site_per_second": {"r²SCAN+rVV10": [-23.7, -19.1, -15.9, -13.6], "rev-vdW-DF2": [-23.8, -19.2, -16.0, -13.7], "optB88-vdW": [-21.8, -17.5, -14.6, -12.5], "HSE06-D3(BJ)": [-23.1, -18.6, -15.5, -13.3], "spread": [2.0, 1.7, 1.4, 1.2]}, "log10_rate_per_site_per_second": {"r²SCAN+rVV10": [-27.2, -24.5, -22.7, -21.4], "rev-vdW-DF2": [-26.9, -24.3, -22.5, -21.2], "optB88-vdW": [-25.6, -23.2, -21.6, -20.4], "HSE06-D3(BJ)": [-25.7, -23.3, -21.7, -20.5], "spread": [1.6, 1.3, 1.1, 1.0]}}]}, "run_times": ["placing of the adsorbate's starts, by geometry alone: 3 s on 4 vCPUs (AMD EPYC).", "relaxations with a learned potential, and not DFT, 2 runs (84 atoms): 2 to 23 s each on one shared H100.", "anneals by molecular dynamics, and relaxations with a learned potential, and not DFT, 2 runs (84 atoms): 22 to 64 s each on one shared H100.", "search for poses with the learned potential PET-MAD-S 1.6.0 and D3 (84 atoms): 477 s on 16 vCPUs (AMD EPYC).", "r²SCAN+rVV10 relaxation, with the learned potential PET-MAD choosing the steps, 13 runs (80 to 84 atoms): 31 to 470 s each on 16 vCPUs (AMD EPYC, Intel Xeon).", "r²SCAN+rVV10 single point, with a search for lower electronic states, 18 runs (80 to 84 atoms): 51 to 705 s each on 16 vCPUs (AMD EPYC, Intel Xeon).", "r²SCAN+rVV10 relaxation of a molecule in the DFT code, with the learned potential PET-MAD choosing the steps (4 atoms): 43 s on 8 vCPUs (Intel Xeon).", "r²SCAN+rVV10 single point of a molecule in the DFT code, with a search for lower electronic states (4 atoms): 17 s on 8 vCPUs (AMD EPYC).", "search for the step's paths with the learned potential PET-MAD and D3(BJ) (84 atoms): 2,717 s on 16 vCPUs (Intel Xeon).", "first guesses at the step's saddles with the learned potential PET-MAD and D3(BJ) (84 atoms): 320 s on 16 vCPUs (AMD EPYC).", "searches for saddles and their ends with a learned potential, and not DFT, 3 runs (84 atoms): 16 to 451 s each on one shared H100.", "turning groups about their bonds, with no energies: 3 s on 4 vCPUs (AMD EPYC).", "checks of the proposed structures with the learned potential PET-MAD and D3(BJ) (84 atoms): 52 s on 8 vCPUs (AMD EPYC).", "r²SCAN+rVV10 search for saddles and their ends in the DFT code, with the learned potential PET-MAD choosing the steps, 2 runs (84 atoms): 1,103 to 20,843 s each on 32 vCPUs (Intel Xeon).", "rev-vdW-DF2 single point of a molecule in the DFT code, with a search for lower electronic states (4 atoms): 14 s on 8 vCPUs (AMD EPYC).", "optB88-vdW single point of a molecule in the DFT code, with a search for lower electronic states (4 atoms): 14 s on 8 vCPUs (AMD EPYC).", "HSE06-D3(BJ) single point of a molecule in the DFT code, with a search for lower electronic states (4 atoms): 15 s on 8 vCPUs (AMD EPYC).", "rev-vdW-DF2 single point, with a search for lower electronic states, 2 runs (80 to 84 atoms): 36 to 41 s each on 16 vCPUs (AMD EPYC).", "optB88-vdW single point, with a search for lower electronic states, 2 runs (80 to 84 atoms): 62 to 88 s each on 16 vCPUs (Intel Xeon).", "HSE06-D3(BJ) single point, with a search for lower electronic states, 2 runs (80 to 84 atoms): 288 to 999 s each on 16 vCPUs (Intel Xeon).", "rev-vdW-DF2 single points on 5 structures in the DFT code, with a search for lower electronic states (84 atoms): 417 s on 16 vCPUs (AMD EPYC).", "optB88-vdW single points on 5 structures in the DFT code, with a search for lower electronic states (84 atoms): 612 s on 16 vCPUs (AMD EPYC).", "HSE06-D3(BJ) single points on 5 structures in the DFT code, with a search for lower electronic states (84 atoms): 2,164 s on 16 vCPUs (AMD EPYC).", "r²SCAN+rVV10 force constants by finite differences in the DFT code, 5 runs (80 to 84 atoms): 118 to 818 s each on 16 vCPUs (AMD EPYC, Intel Xeon).", "r²SCAN+rVV10 force constants by finite differences in the DFT code (4 atoms): 127 s on 8 vCPUs (Intel Xeon).", "ωB97M-V single point, with a search for lower electronic states, 2 runs (80 to 84 atoms): 754 to 2,461 s each on 16 vCPUs (AMD EPYC, Intel Xeon).", "ωB97M-V single point of a molecule in the DFT code, with a search for lower electronic states (4 atoms): 38 s on 8 vCPUs (AMD EPYC).", "single points of a molecule or a capped cluster in HSE06-D3(BJ), ωB97M-V, r²SCAN+rVV10, in a triple-zeta basis, in the DFT code, 4 runs (4 to 27 atoms): 23 to 169 s each on 8 vCPUs (Intel Xeon)."]}